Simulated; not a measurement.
{"reaction": "La(vinyl)3 → LaH(vinyl)2 + C2H2", "what": "β-Hydride elimination from vinyl in trivinyllanthanum, in the gas", "ligands": {"vinyl": "vinyl"}, "about": "Each species is calculated as one uncharged molecule in vacuum, in its lowest form found, whatever its form in a real solid, liquid or vapour. Molecules are chosen to fill series, and some have never been made.", "series": ["β-Hydride elimination from vinyl in M(vinyl)3, in the gas", "β-Hydride elimination from X in LaX3, in the gas"], "method": {"program": "The DFT code, in Gaussian basis sets, with all electrons and scalar relativity (X2C).", "structures": "Shapes, conformers and spins were searched with the learned potential OrbMol-v2. The lowest few of each spin were then relaxed in PBE0-D3(BJ), which also gave the harmonic vibrations. That used x2c-TZVPPall on C and H, and the energies' basis on other atoms.", "energies": "Single points on those structures, each with a search for lower electronic states, in x2c-TZVPPall (quadruple zeta from K on) with added diffuse functions, and with no counterpoise correction. Open shells are unrestricted, and so is a singlet where that lowers it. Each species has the spin that is lowest in ωB97M-V, which is the main method. ωB97M(2) is a double hybrid.", "CCSD(T)": "On restricted Hartree–Fock orbitals, in x2c-TZVPPall, plus MP2's change on going to x2c-QZVPPall with added diffuse functions. Hf to Hg instead have cc-pwCVTZ-PP and cc-pwCVQZ-PP, with core potentials. The valence is correlated, with any shells just under it, and the rest is frozen. It isn't extrapolated to a complete basis.", "thermal_terms": "An ideal gas at 1 bar, of rigid rotors with PBE0-D3(BJ)'s unscaled harmonic vibrations. The entropy of modes under about 100 cm⁻¹ is damped by Grimme's formula. Only one conformer counts, so entropies and free energies of floppy molecules are rough. All the methods share these terms, and the spin–orbit shift.", "charges_and_bond_orders": "Intrinsic charges and spin populations come from the DFT code's own form of intrinsic atomic orbitals, and bond orders are Wiberg–Mayer indices in similar orbitals.", "spin_orbit_coupling": "Its shift is that of self-consistent two-component PBE0, in a triple-zeta basis with spin–orbit core potentials on heavy atoms. A light degenerate radical has its first-order lowering instead, and a free F, Cl or Br atom has its hydride's shift plus that lowering (an atom's from the DFT code's built-in PBE atom)."}, "check_against_measurements": "This kind of step is unchecked, as the check had no such case. On 16 measured enthalpies of reductive elimination (of H2, CH4, SiH4 or a halogen, mostly from groups 13 and 14), ωB97M-V is off by a mean of 11 kJ/mol (3.7%), and passes the marks that were set beforehand.", "check_of_the_search": "Of 139 random reactions that were searched again, with 2.5 times the effort and other random starts, 0 of 263 species and 2 of 32 saddles came out over 4 kJ/mol lower. The largest fall in a barrier was 41 kJ/mol (13%). The reaction enthalpies moved by a mean of 0.1 kJ/mol (0.04%). That leaves out 1 whose repeat hadn't ended.", "products_less_reactants": {"enthalpy_at_298_K_kJ_per_mol": {"ωB97M-V": 191.9, "PBE0-D3(BJ)": 205.5, "r²SCAN-D4": 201.8, "ωB97M(2)": 189.0, "CCSD(T)": 186.1}, "agreement": "The 5 values agree on its sign. They span 19 kJ/mol, or 10% of ωB97M-V's.", "its_parts_kJ_per_mol": {"ωB97M-V electronic energy": 209.2, "spin–orbit shift": -0.1, "PBE0-D3(BJ) zero-point energy": -18.1, "heating to 298 K": 0.9}, "PBE0-D3(BJ)_entropy_at_298_K_J_per_mol_K": 123, "ωB97M-V_Gibbs_energy_at_1_bar_kJ_per_mol": {"298 K": 155, "500 K": 128, "700 K": 99}, "D3(BJ)_dispersion's_part_of_PBE0's_value_kJ_per_mol": 7.0}, "barrier": {"path": "One step, in the reactant's spin, in which a hydrogen moves from the ligand's β carbon to the centre, through a four-membered ring. No other mechanism was searched, and one may be faster.", "search": "It's the lowest found in 48 tries with the learned potential OrbMol-v2, refined in PBE0-D3(BJ). It was followed downhill to both sides in PBE0-D3(BJ) too.", "check_against_measurements": "This reaction counts as unchecked, as the check had too few cases like it. A check on 9 measured activation energies (of β-hydride elimination from alkyls of B, Al and Ga, and of the decay of SiH4, Si2H6 and GeH4) missed its marks, as only 5 gave a saddle in PBE0. With ωB97M-V added for such saddles, 9 of the same cases give one, and ωB97M-V is off by a mean of 10 kJ/mol (6.3%), and most on Si2H6, whose saddle lies under its products. Its changes between like molecules are 83% off, and too few are clear for a verdict.", "notes": ["In enthalpy the saddle lies below the separate products, so parting those takes more than this barrier."], "from_the_separate_reactants_to_the_saddle_without_tunnelling": {"enthalpy_at_298_K_kJ_per_mol": {"ωB97M-V": 152.4, "PBE0-D3(BJ)": 162.2, "r²SCAN-D4": 158.1, "ωB97M(2)": 151.3, "CCSD(T)": 150.1}, "agreement": "The 5 values agree on its sign. They span 12 kJ/mol, or 8% of ωB97M-V's.", "its_parts_kJ_per_mol": {"ωB97M-V electronic energy": 170.0, "spin–orbit shift": 0.0, "PBE0-D3(BJ) zero-point energy": -17.8, "heating to 298 K": 0.2}, "PBE0-D3(BJ)_entropy_at_298_K_J_per_mol_K": -3, "ωB97M-V_Gibbs_energy_at_1_bar_kJ_per_mol": {"298 K": 153, "500 K": 153, "700 K": 153}, "D3(BJ)_dispersion's_part_of_PBE0's_value_kJ_per_mol": -1.0}, "saddle_in_PBE0-D3(BJ)": {"imaginary_wavenumber_cm⁻¹": 335, "breaking": [{"bond": "C–H", "length_Å": 2.187, "order": 0.13}, {"bond": "La–C", "length_Å": 2.793, "order": 0.25}], "forming": [{"bond": "La–H", "length_Å": 2.148, "order": 0.69}], "moving_hydrogen's_intrinsic_charge_e": -0.32, "centre's_intrinsic_charge_e": 1.0, "atoms_Å": "La 0.000 0.000 0.000; C -2.055 -1.739 -0.785; C -2.208 -0.984 0.304; H -1.203 -1.596 -1.487; H -2.714 -2.532 -1.137; H -3.092 -1.171 0.914; C 0.654 1.036 2.567; C 1.487 0.201 1.944; H -0.371 1.236 2.187; H 0.837 1.588 3.489; H 2.457 0.053 2.421; C 0.158 2.176 -2.031; C -0.184 2.618 -0.955; H 0.597 0.033 -2.063; H 0.436 1.971 -3.037; H -0.480 3.187 -0.101"}}, "rates": {"method": "Transition-state theory for this one path, with no tunnelling or recrossing. It's capped where the step or its reverse would outrun the collisions of hard spheres 5 Å across. It's the forward rate alone, in the high-pressure limit, so a small molecule at a reactor's pressure can be far slower, and a surface far faster. The rates aren't checked against measurements, and an error of 10 kJ/mol changes one 8-fold at 300 °C. The methods share their entropies, whose error can be tenfold too, and isn't in the spread.", "200 °C": {"log10_of_the_rate_per_s": {"ωB97M-V": -4.6, "PBE0-D3(BJ)": -6.1, "r²SCAN-D4": -5.7, "ωB97M(2)": -4.3, "CCSD(T)": -4.0}, "spread_across_methods_in_powers_of_ten": 2.1, "in_ωB97M-V": {"set_by": "the products' parting", "ΔH_kJ_per_mol": 192, "log10_of_the_prefactor_of_exp(−ΔH/RT)_per_s": 16.6}}, "300 °C": {"log10_of_the_rate_per_s": {"ωB97M-V": -0.9, "PBE0-D3(BJ)": -2.1, "r²SCAN-D4": -1.7, "ωB97M(2)": -0.8, "CCSD(T)": -0.7}, "spread_across_methods_in_powers_of_ten": 1.4, "in_ωB97M-V": {"set_by": "the saddle", "ΔH_kJ_per_mol": 154, "log10_of_the_prefactor_of_exp(−ΔH/RT)_per_s": 13.2}}, "400 °C": {"log10_of_the_rate_per_s": {"ωB97M-V": 1.3, "PBE0-D3(BJ)": 0.5, "r²SCAN-D4": 0.8, "ωB97M(2)": 1.4, "CCSD(T)": 1.5}, "spread_across_methods_in_powers_of_ten": 0.9, "in_ωB97M-V": {"set_by": "the saddle", "ΔH_kJ_per_mol": 154, "log10_of_the_prefactor_of_exp(−ΔH/RT)_per_s": 13.3}}}, "species": [{"species": "La(vinyl)3", "name": "trivinyllanthanum", "formula": "C6H9La", "spin": "singlet", "starts_relaxed": {"by the learned potential": 48, "by DFT, until clearly higher": 2}, "in_PBE0-D3(BJ)": {"bonds_to_the_centre": [{"ligand": "vinyl", "count": 2, "distances_Å": {"La–C": 2.447}, "bond_order": 0.77, "relaxed_force_constant_N_per_m": 140, "ligand's_intrinsic_charge_e": -0.37}, {"ligand": "vinyl", "count": 1, "distances_Å": {"La–C": 2.436}, "bond_order": 0.79, "relaxed_force_constant_N_per_m": 144, "ligand's_intrinsic_charge_e": -0.34}], "angles_degrees": {"C–La–C": [114, 115]}, "centre's_charge_e": {"intrinsic": 1.07, "Bader": 1.92}, "dipole_moment_D": 2.37, "highest_filled_level_eV": -6.38, "orbital_gap_eV": 5.0, "zero_point_energy_kJ_per_mol": 312.8, "entropy_at_298_K_J_per_mol_K": 447, "strongest_harmonic_infrared_bands_[cm⁻¹,km/mol]": [[442, 118], [456, 108], [920, 80], [2843, 202], [3140, 76]], "atoms_Å": "La 0.000 0.000 0.000; C -1.901 -1.948 -0.833; C -2.122 -1.195 0.241; H -0.992 -1.819 -1.465; H -2.529 -2.740 -1.239; H -3.043 -1.384 0.790; C 0.866 0.999 2.454; C 1.443 -0.098 1.960; H 0.096 1.572 1.893; H 1.068 1.480 3.410; H 2.204 -0.565 2.585; C 0.146 1.782 -2.225; C -0.214 2.215 -1.019; H 0.329 0.703 -2.431; H 0.298 2.370 -3.130; H -0.386 3.285 -0.917"}}, {"species": "LaH(vinyl)2", "name": "hydridodivinyllanthanum", "formula": "C4H7La", "spin": "singlet", "starts_relaxed": {"by the learned potential": 32, "by DFT, until clearly higher": 3}, "in_PBE0-D3(BJ)": {"bonds_to_the_centre": [{"ligand": "H", "count": 1, "distances_Å": {"La–H": 2.114}, "bond_order": 0.84, "relaxed_force_constant_N_per_m": 98, "ligand's_intrinsic_charge_e": -0.34}, {"ligand": "vinyl", "count": 2, "distances_Å": {"La–C": 2.419}, "bond_order": 0.82, "relaxed_force_constant_N_per_m": 154, "ligand's_intrinsic_charge_e": -0.31}], "angles_degrees": {"C–La–C": [113], "C–La–H": [110, 111]}, "centre's_charge_e": {"intrinsic": 0.96, "Bader": 1.87}, "dipole_moment_D": 3.41, "highest_filled_level_eV": -6.27, "orbital_gap_eV": 4.94, "zero_point_energy_kJ_per_mol": 223.3, "entropy_at_298_K_J_per_mol_K": 371, "strongest_harmonic_infrared_bands_[cm⁻¹,km/mol]": [[341, 202], [455, 97], [540, 230], [1217, 74], [1301, 548]], "atoms_Å": "La 0.000 0.000 0.000; H 1.007 0.965 -1.589; C -2.207 1.242 -1.061; C -2.251 0.858 0.214; H -3.018 1.659 -1.656; H -1.271 1.188 -1.669; H -3.200 0.966 0.738; C 0.239 -2.216 -1.603; C 0.055 -2.400 -0.296; H 0.252 -2.974 -2.384; H 0.428 -1.206 -2.043; H -0.101 -3.420 0.050"}}, {"species": "C2H2", "name": "acetylene", "formula": "C2H2", "smiles": "C#C", "spin": "singlet"}], "run_times": ["search over shapes, conformers and spins, with the learned potential OrbMol-v2, 3 runs (4 to 16 atoms): 14 to 153 s each on 4 vCPUs (AMD EPYC).", "PBE0-D3(BJ) relaxations and vibrations, in the DFT code, 2 runs (12 to 16 atoms): 312 to 449 s each on 8 vCPUs (AMD EPYC).", "single points in four functionals, with PBE0's charges and bond orders, in the DFT code, 3 runs (12 to 16 atoms): 135 to 193 s each on 8 vCPUs (AMD EPYC, Intel Xeon).", "PBE0-D3(BJ) relaxations and vibrations, in the DFT code (4 atoms): 8 s on 4 vCPUs (AMD EPYC).", "single points in four functionals, with PBE0's charges and bond orders, in the DFT code (4 atoms): 18 s on 4 vCPUs (AMD EPYC).", "PBE0 single points without and with spin–orbit coupling, in the DFT code, 2 runs (16 atoms): 13 to 17 s each on 8 vCPUs (AMD EPYC).", "CCSD(T) in a triple-zeta basis, and MP2 in a quadruple-zeta one, in the DFT code, 3 runs (12 to 16 atoms): 107 to 425 s each on 16 vCPUs (AMD EPYC).", "PBE0 single points without and with spin–orbit coupling, in the DFT code, 2 runs (4 to 12 atoms): 5 to 11 s each on 4 vCPUs (AMD EPYC).", "CCSD(T) in a triple-zeta basis, and MP2 in a quadruple-zeta one, in the DFT code (4 atoms): 8 s on 4 vCPUs (AMD EPYC).", "search for the saddle point, with the learned potential OrbMol-v2 (16 atoms): 339 s on 4 vCPUs (AMD EPYC).", "PBE0-D3(BJ) saddle search and vibrations, in the DFT code (16 atoms): 658 s on 8 vCPUs (AMD EPYC)."]}